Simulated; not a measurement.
{"formula": "Fe3(SO4)4·2H2O", "space_group": "P2_1/c", "property": "orbital make-up of the electronic states", "method": {"name": "r²SCAN+U (U = 2.5 eV on Fe), with Löwdin's projections of the states", "program": "our DFT code", "known_error": "In our tests on eleven compounds of Cr to Ni, VASP's U, which acts on other orbitals than our DFT code's, gave the d states 1 to 9 points more of the valence edge, in one made the lowest empty state another band's, and moved the d states' centre up by up to 0.4 eV and the anion's p down by up to 0.6 in the five where those were compared, while another choice of orbitals often changes a share by 10 to 60% of itself."}, "notes": ["Our DFT code projects the states on free atoms' orbitals, made orthogonal by Löwdin's method, and our own script averages over energy, so counts and shares are approximate.", "A shell's centre is the mean energy of the middle 80% of its filled states, over all its element's atoms, and its marks are the means around their 10% and 90% points. Its count includes its share of the bonds, so a formally empty shell has one too.", "What a shell has below the lowest energy that is counted, as in the 2s bands of N, O and F, is left out, so its count can be short.", "Energies are from the valence-band top, and states are counted down to −12 eV. A shell may have gaps between its marks, so its centre is a mean and needn't be a level. Weight in a distant band can pull a mark far out, and the centre too.", "The U lowers the filled states of the shell that it acts on and raises the empty ones, so these figures depend on its size.", "The shares of the highest filled and the lowest empty state are means over any states that are degenerate with them. Those within 0.3 eV can differ, since a flatter band nearby can outweigh that state.", "The rest of the states lies in shells that aren't named, such as most elements' outer s, or in no orbital, as between the atoms. Most metals' empty p shells aren't projected on, so their neighbours' counts and shares take in part of that weight.", "The remaining notes are on the crystal's structure and ground state.", "In our tests on oxides, the gap in r²SCAN with a U missed measured ones by 0.5 eV on average, and was about as often too wide as too narrow.", "r²SCAN+U can choose the wrong magnetic order, or give one to a crystal that really has none."], "caution": "The crystal's structure or ground state is in some doubt; see the notes after the results.", "values": {"filled_shells": {"Fe 3d": {"electrons_per_atom": 5.8, "centre_eV": -6.22, "lower_mark_eV": -9.6, "upper_mark_eV": -1.6}, "H 1s": {"electrons_per_atom": 0.3, "centre_eV": -8.74, "lower_mark_eV": -9.5, "upper_mark_eV": -6.1}, "S 3p": {"electrons_per_atom": 1.2, "centre_eV": -8.12, "lower_mark_eV": -9.7, "upper_mark_eV": -5.0}, "O 2p": {"electrons_per_atom": 4.9, "centre_eV": -4.97, "lower_mark_eV": -9.3, "upper_mark_eV": -2.4}}, "shares_within_0.3_eV_of_the_valence_band_top_percent": {"Fe 3d": 93, "O 2p": 5, "the rest": 1}, "shares_within_0.3_eV_of_the_conduction_band_bottom_percent": {"Fe 3d": 89, "O 2p": 9, "S 3p": 1, "the rest": 1}, "shares_of_the_highest_filled_state_percent": {"Fe 3d": 93, "O 2p": 6, "the rest": 1}, "shares_of_the_lowest_empty_state_percent": {"Fe 3d": 91, "O 2p": 7, "S 3p": 1, "the rest": 1}}, "structure": {"cell": {"a": 5.143, "b": 14.312, "c": 9.655, "beta": 118.98}, "sites": [["Fe", "2a", 0, 0, 0], ["Fe", "4e", 0.2787, 0.154, 0.5265], ["H", "4e", 0.1144, 0.6722, 0.4364], ["H", "4e", 0.36, 0.6059, 0.4389], ["S", "4e", 0.0154, 0.6708, 0.7309], ["S", "4e", 0.4017, 0.5674, 0.1789], ["O", "4e", 0.0151, 0.0707, 0.7992], ["O", "4e", 0.0931, 0.1987, 0.6574], ["O", "4e", 0.1083, 0.6041, 0.1432], ["O", "4e", 0.1585, 0.2211, 0.9208], ["O", "4e", 0.2244, 0.6151, 0.4818], ["O", "4e", 0.3299, 0.7025, 0.8023], ["O", "4e", 0.3736, 0.0263, 0.6107], ["O", "4e", 0.4182, 0.0637, 0.1475], ["O", "4e", 0.4596, 0.131, 0.3864]], "relaxed_in": "r²SCAN+U (U = 2.5 eV on Fe)", "starting_structure": "a measured one from the Crystallography Open Database"}, "ground_state": {"method": "r²SCAN+U", "program": "our DFT code", "energy_above_hull_meV_per_atom": 4, "magnetic_order": "antiferromagnetic"}, "notes_on_the_results": {"notes": ["The remaining notes are on the crystal's structure and ground state.", "The electrons with a U may settle in several states, and this is the lowest that a search found in this cell."]}, "run_times": {"this_property": ["Our DFT code, r²SCAN+U single point with density of states (116 atoms, 48 k-points, 196-point k-mesh for the density of states, spin-polarised): 20 min on 32 vCPUs (AMD EPYC)."]}}